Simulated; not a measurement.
{"formula": "Ca3AgC", "space_group": "P-1", "property": "electric field gradients and quadrupole couplings", "method": {"name": "r²SCAN", "program": "dft", "known_error": "In our tests on 74 crystals, 83 quadrupole couplings of various elements lay typically 10% from the measured ones, and within 25% four times in five, though small ones can be far off."}, "notes": ["The gradients are for atoms at rest. Vzz is the tensor's principal value of largest size. A coupling is the size of eQVzz/h, for the isotope's tabulated quadrupole moment Q (Stone, IAEA, INDC(NDS)-0833, 2021). A site's number counts its element's sites in the structure's order."], "caution": "Some of these results are doubtful; see the notes after them.", "values": {"sites": {"Ca1": {"Vzz_1e21_V_per_m2": 3.39, "asymmetry": 0.77, "Vzz_axis": "at 89° to its shortest bond (to C)", "isotope": "43Ca", "quadrupole_coupling_size_MHz": 3.34, "highest_NQR_line_MHz": 0.671}, "Ca2": {"Vzz_1e21_V_per_m2": -0.9, "asymmetry": 0.59, "Vzz_axis": "towards a neighbouring C", "isotope": "43Ca", "quadrupole_coupling_size_MHz": 0.889, "highest_NQR_line_MHz": 0.183}, "Ca3": {"Vzz_1e21_V_per_m2": 1.23, "asymmetry": 0.96, "Vzz_axis": "at 49° to its shortest bond (to Ag)", "isotope": "43Ca", "quadrupole_coupling_size_MHz": 1.21, "highest_NQR_line_MHz": 0.234}, "Ag": {"Vzz_1e21_V_per_m2": -4.67, "asymmetry": 0.62}, "C": {"Vzz_1e21_V_per_m2": -5.94, "asymmetry": 0.07}}}, "structure": {"cell": {"a": 4.116, "b": 8.017, "c": 8.746, "alpha": 81.6, "beta": 82.75, "gamma": 77.55}, "sites": [["Ca", "2i", 0.003, 0.2458, 0.4518], ["Ca", "2i", 0.3335, 0.9828, 0.8102], ["Ca", "2i", 0.4276, 0.5781, 0.183], ["Ag", "2i", 0.067, 0.308, 0.0727], ["C", "2i", 0.4014, 0.9462, 0.5106]], "relaxed_in": "r²SCAN", "starting_structure": "a calculated one from the Alexandria database"}, "ground_state": {"method": "r²SCAN", "program": "dft", "energy_above_hull_meV_per_atom": 102, "magnetic_order": "none"}, "notes_on_the_results": {"notes": ["At Ag and C, a coarser mesh of k-points may change the gradient by up to a quarter, or by 0.04 × 10²¹ V/m² where it is small.", "Where the asymmetry is near 1, Vzz's sign and axis say little."]}, "run_times": {"this_property": ["r²SCAN single point with electric field gradients, 2 runs (10 atoms): 30 s (768 k-points) and 49 s (1,440 k-points) on 16 vCPUs (Intel Xeon)."]}}